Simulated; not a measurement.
{"series": "Guests put into the same voids of amorphous Ti₃₇Al₂₇C₃₆, in which only the guest changes", "guest": "Be", "host": "amorphous Ti₃₇Al₂₇C₃₆", "what": "One extra Be atom, put in turn into each cell's roomiest void and the roomiest that lies 4.5 Å or more from that, and the lowest way that was found out of the place in which it comes to rest. That can be the site of a host atom, which it has pushed away. These are single hops, often uphill or with neighbours moving too, and not a path across the film.", "method": "Plane-wave PAW DFT in our DFT code, in neutral cells at the host's own lattice, with a Gaussian smearing of 0.1 eV and no vibrational terms. r²SCAN relaxed the atoms to about 0.025 eV/Å, and ran climbing-image elastic bands to 0.06, at the one k-point (¼, ¼, ¼) and without the program's default test that a top has only one unstable direction. Its energies are single points with a search for lower electronic states, on a shifted 2×2×2 mesh, with a smooth cutoff centred on 510 eV, and are extrapolated to no smearing. PBEsol and RPBE have the same structures, scaled to the host's volume in that functional, with no relaxation or search of their own, so a very low barrier can come out negative. They start from r²SCAN's state, or for a foreign guest from V to Ni afresh, with a moment on it.", "search": "The learned potential PET-MAD-S 1.6 let the guest fall, up to six times, to any lower state that it found within 2 Å or behind a barrier under 0.3 eV. It then pulled it in up to 16 directions until it rested in a well 2 Å or more away, and relaxed up to six of those paths. r²SCAN ran up to four of the lowest. From r²SCAN's start, another learned potential then made bands to up to 32 points around the guest, and r²SCAN ran up to three of the lowest. Where r²SCAN met a lower start, both searches proposed again from there, for up to six rounds in all. r²SCAN's lowest band from the last start that moves the guest 1.8 Å or more is given, with any that ends in a well preferred.", "definitions": "The solution energy is the cell's with the guest, less the host's and that of an atom of the guest's element. Where the host relaxed to a lower state once the guest was taken out, that state is the reference (host_settled_by_eV). The barrier is the path's top over its start, and the top over the element is the sum of those two. Any settling of the glass along the path counts in its top and end. An element's reference is its crystal, relaxed in each functional: hexagonal close-packed Be. A rate is (kT/h) exp(−barrier/kT), with that prefactor assumed, for a guest that is already at the start. It ignores the hop back, and so is no rate of diffusion. Neighbours lie within 0.45 Å of the sum of the two covalent radii. Charges and volumes are Bader's, and are null where the program warned of unstable basins at or beside the guest, and for Be, whose charges proved erratic. Moments are Hirshfeld's, and in a host that is otherwise no magnet a small one on the cell alone may be an artefact. atoms_near lists those within 3.6 Å of the guest, by their x, y and z from it in Å. band is at the one k-point, and gives each image's distance of the guest from its start in Å, and its energy in eV. Of the other bands, an unfinished one was usually stopped as too high, so its top is no saddle, and one to no well ends under 0.05 eV below its top. band's_warnings are the program's own codes. estimated_change_at_a_relaxed_volume_eV comes from the pressures and the bulk modulus, and isn't included in any value.", "lab_check": "This missed its check. It rests on three loose measurements of Cu's activation energy, with a mark of 25% on average. The last probably includes the energy of solution, and our mean top over the element is 58% under it. We found no value that we could use for amorphous Ta–N, Ta–Si–N, Ti–Si–N, W–N or a carbide. In 32 scored cases in metallic glasses the same barrier was on average 53% off, and too low in all. So these single hops' barriers and rates shouldn't be taken for those of long-range diffusion. No solution energy was checked.", "known_errors": "Sites differ, so in nitrides and carbides a case's mean solution energy has a standard error of about 0.24 eV (34% of its typical size), and its mean barrier one of 0.23 eV (18%). In other hosts those are 0.16 eV (26%) and 0.18 eV (16%). A missed path leaves a barrier too high, and a missed site leaves a solution energy too high and usually its barrier too low. A settling of the glass that no run exposed counts as binding, and leaves a solution energy too low. The later rounds of the search lowered the first round's top by over 0.1 eV in 161 of 791 voids. In 5% of hops the motion across the top is chiefly the host's, so the barrier of the guest's own step may differ. In 15 cases, a search twice as hard from another seed moved 90 solution energies by a mean of 0.24 eV (31% of their mean size): 22 down and 14 up by over 0.1 eV, and at worst by 2.0. It moved 88 barriers by a mean of 0.29 eV (22% of their mean size): 22 down and 24 up by over 0.1 eV, and at worst by 2.5. It moved those 15 cases' mean barriers by a mean of 0.16 eV (12% of their mean size). Going from the one k-point to the mesh moved 1309 barriers of voids and vacancies by a mean of 0.05 eV (5% of their mean size), and a 3×3×3 mesh then moved 16 voids' barriers by a mean of 0.02 eV (1% of their mean size). VASP's r²SCAN, on the same structures, differed from 23 barriers by a mean of 0.005 eV (0.5% of their mean size). The test of a top's order left 13 voids' barriers unchanged, 12 of them in metallic glasses. Three more, in trial cells of nitrides, gave no comparison, as the repeat found a lower start. No larger cell was tried.", "the_host": {"cells": "3 periodic cells with no surface, chosen from four or five for a low energy and no strong Bragg peak, though so small a cell can be partly ordered or demixed. Learned potentials quenched them from the melt (NEP89, under 1 GPa, at about 8 and 10 K/ps; PET-MAD-S 1.6 at about 200 K/ps). The learned PET-MAD-S 1.6 annealed each briefly and kept whichever of 550 or more local disturbances, swaps of unlike atoms among them, lowered it, and r²SCAN relaxed it to about zero stress. Such a glass can still settle further, and a deposited film can be more porous, less pure or crystalline.", "atoms_in_a_cell": {"Al": 30, "C": 40, "Ti": 40}, "in_r²SCAN_without_spin": {"density_g_cm3": 3.9, "one_cell's_rough_bulk_modulus_GPa": 140, "states_at_the_Fermi_level_per_eV_and_atom": 0.38}}, "over_the_voids": {"solution_energy_eV": {"count": 6, "mean": {"r²SCAN": 0.08, "PBEsol": -0.02, "RPBE": 0.06}, "r²SCAN's_range": [-0.31, 0.42], "r²SCAN's_standard_error": 0.12, "methods'_agreement_beyond_0.05_eV": {"on_each_member's_sign": {"agree": 5, "disagree": 0, "too_close_to_tell": 1}, "on_each_pair's_order": {"agree": 12, "disagree": 0, "too_close_to_tell": 3}}}, "barrier_eV": {"count": 6, "mean": {"r²SCAN": 0.96, "PBEsol": 0.95, "RPBE": 0.89}, "r²SCAN's_range": [0.39, 1.67], "r²SCAN's_standard_error": 0.22, "methods'_agreement_beyond_0.05_eV": {"on_each_member's_sign": {"agree": 6, "disagree": 0}, "on_each_pair's_order": {"agree": 13, "disagree": 0, "too_close_to_tell": 2}}}, "top_over_the_element_eV": {"count": 6, "mean": {"r²SCAN": 1.04, "PBEsol": 0.93, "RPBE": 0.95}, "r²SCAN's_range": [0.76, 1.4], "r²SCAN's_standard_error": 0.11, "methods'_agreement_beyond_0.05_eV": {"on_each_member's_sign": {"agree": 6, "disagree": 0}, "on_each_pair's_order": {"agree": 10, "disagree": 2, "too_close_to_tell": 3}}}}, "voids": [{"cell": 1, "doubts": ["Some of these results are doubtful; see the notes after them."], "solution_energy_eV": {"r²SCAN": 0.38, "PBEsol": 0.32, "RPBE": 0.32}, "barrier_eV": {"r²SCAN": 0.39, "PBEsol": 0.43, "RPBE": 0.36}, "top_over_the_element_eV": {"r²SCAN": 0.76, "PBEsol": 0.75, "RPBE": 0.68}, "end_over_start_eV": {"r²SCAN": -0.66, "PBEsol": -0.5, "RPBE": -0.58}, "log10_of_the_hop's_rate_per_s": {"100 °C": {"r²SCAN": 7.7, "PBEsol": 7.1, "RPBE": 8.0, "spread": 0.9}, "400 °C": {"r²SCAN": 10.2, "PBEsol": 10.0, "RPBE": 10.4, "spread": 0.4}}, "host_settled_by_eV": {"r²SCAN": 1.06}, "in_r²SCAN": {"start's_distance_from_the_void_Å": 0.5, "at_the_start": {"neighbours": {"Al": {"count": 4, "shortest_Å": 2.34, "mean_Å": 2.4}, "C": {"count": 1, "shortest_Å": 1.86, "mean_Å": 1.86}, "Ti": {"count": 4, "shortest_Å": 2.34, "mean_Å": 2.58}}, "charge_e": null, "moment_μB": 0.0, "atoms_near": "C 1.85 -0.03 0.22; Al 0.79 -0.46 2.15; Ti 0.99 -2.10 -0.28; Al -1.30 1.16 1.60; Al -1.43 -1.25 -1.42; Ti 1.10 2.08 0.71; Al 1.40 0.06 -2.10; Ti -1.15 1.65 -1.71; C -0.86 2.58 0.20; Ti -1.67 -1.71 1.59; Al -3.30 0.04 0.16; C 1.59 -2.03 -2.20"}, "host_atoms_displaced_over_1_Å_at_the_start": {"C": 1}, "rise_in_the_cell's_pressure_on_insertion_GPa": 1.03, "estimated_change_at_a_relaxed_volume_eV": {"solution_energy": 0.01, "barrier": 0.0}, "at_the_top": {"neighbours": {"Al": {"count": 3, "shortest_Å": 2.3, "mean_Å": 2.39}, "Ti": {"count": 4, "shortest_Å": 2.47, "mean_Å": 2.66}}, "charge_e": null, "moment_μB": 0.0, "atoms_near": "C 0.00 2.16 0.36; Al -0.47 0.97 2.03; Al -0.61 -2.13 -0.93; Al -2.40 -0.21 0.54; Ti -0.28 1.70 -1.78; Ti 1.88 -1.84 0.09; Ti 1.96 1.66 0.93; Ti -0.85 -1.88 1.94; Al 2.15 0.00 -1.85; Al -2.30 -0.02 -2.05; C 3.13 -0.12 0.26; Al 1.52 -0.67 2.73; C -2.30 1.96 -1.78; Ti -2.11 2.89 0.17"}, "moving_most_across_the_top": "Al, 2.4 Å from the guest", "at_the_end": {"neighbours": {"Al": {"count": 2, "shortest_Å": 2.18, "mean_Å": 2.28}, "C": {"count": 1, "shortest_Å": 1.87, "mean_Å": 1.87}, "Ti": {"count": 5, "shortest_Å": 2.39, "mean_Å": 2.64}}, "charge_e": null, "moment_μB": 0.0}, "jump_Å": 2.88, "neighbours_left_behind": 5, "other_atoms_that_moved_over_1_Å": [], "band": [[0.0, 0.0], [0.0, 0.29], [0.2, 0.14], [0.8, 0.16], [0.9], [1.4, 0.32], [2.3, 0.29], [2.5, 0.03], [2.7, -0.37], [2.9, -0.73], [2.9, -0.66]], "band's_warnings": ["neb_end_point"], "other_bands'_tops_eV": ["0.66", "0.70", "0.70 (unfinished)", "0.82 (unfinished)", "1.09 (unfinished)"], "moved_with_spin": false, "rise_in_the_cell's_pressure_from_start_to_top_GPa": 0.09}, "notes_on_the_results": {"doubts": ["The host settled by 1.1 eV around this guest, so its cell is no longer quite the one that other guests met."]}}, {"cell": 1, "doubts": ["Some of these results are doubtful; see the notes after them."], "solution_energy_eV": {"r²SCAN": 0.42, "PBEsol": 0.16, "RPBE": 0.3}, "barrier_eV": {"r²SCAN": 0.5, "PBEsol": 0.48, "RPBE": 0.43}, "top_over_the_element_eV": {"r²SCAN": 0.92, "PBEsol": 0.64, "RPBE": 0.73}, "end_over_start_eV": {"r²SCAN": 0.28, "PBEsol": 0.2, "RPBE": 0.25}, "log10_of_the_hop's_rate_per_s": {"100 °C": {"r²SCAN": 6.2, "PBEsol": 6.4, "RPBE": 7.1, "spread": 0.9}, "400 °C": {"r²SCAN": 9.4, "PBEsol": 9.6, "RPBE": 9.9, "spread": 0.5}}, "host_settled_by_eV": {"r²SCAN": 0.42}, "in_r²SCAN": {"start's_distance_from_the_void_Å": 0.5, "at_the_start": {"neighbours": {"Al": {"count": 3, "shortest_Å": 2.35, "mean_Å": 2.44}, "C": {"count": 2, "shortest_Å": 1.74, "mean_Å": 1.77}, "Ti": {"count": 4, "shortest_Å": 2.28, "mean_Å": 2.46}}, "charge_e": null, "moment_μB": 0.0, "atoms_near": "C 0.17 -1.45 0.94; C 0.19 1.37 1.15; Ti -1.19 0.07 1.95; Al 1.59 -1.54 -0.80; Al -0.08 -0.26 -2.36; Ti 1.90 -0.10 1.60; Ti -1.75 -1.73 -0.39; Ti 0.18 2.37 -0.98; Al -2.37 0.99 -0.34; C 1.39 2.15 1.05; C -2.07 -0.28 -1.91; C 3.06 -0.22 -0.23; C -2.88 -0.76 0.93; C 0.55 1.60 -2.83; Al 2.68 1.92 -0.36; C 0.83 -2.00 -2.62; Al 0.36 -3.43 0.60; C -1.82 2.78 -1.21"}, "host_atoms_displaced_over_1_Å_at_the_start": {"C": 1}, "rise_in_the_cell's_pressure_on_insertion_GPa": 0.66, "estimated_change_at_a_relaxed_volume_eV": {"solution_energy": 0.02, "barrier": 0.0}, "at_the_top": {"neighbours": {"Al": {"count": 3, "shortest_Å": 2.32, "mean_Å": 2.45}, "C": {"count": 1, "shortest_Å": 1.79, "mean_Å": 1.79}, "Ti": {"count": 3, "shortest_Å": 2.29, "mean_Å": 2.38}}, "charge_e": null, "moment_μB": 0.0, "atoms_near": "C -0.96 -1.08 1.06; Ti -1.33 1.05 1.55; Al 1.78 -0.61 -1.35; C 0.08 2.26 0.76; Ti -2.08 -0.80 -0.85; Al 0.33 -2.40 0.18; Ti 1.97 1.00 1.08; Al -0.17 0.50 -2.55; C 2.22 -0.99 1.83; Ti 0.30 -1.45 2.69; C -3.08 0.38 0.44; C -2.15 0.70 -2.32; Al -2.47 1.99 -0.75; C 3.05 0.86 -0.79; C 1.23 3.10 0.57; C 0.92 -1.07 -3.11"}, "moving_most_across_the_top": "the guest", "at_the_end": {"neighbours": {"Al": {"count": 2, "shortest_Å": 2.24, "mean_Å": 2.28}, "C": {"count": 2, "shortest_Å": 1.73, "mean_Å": 1.83}, "Ti": {"count": 4, "shortest_Å": 2.36, "mean_Å": 2.45}}, "charge_e": null, "moment_μB": 0.0}, "jump_Å": 1.98, "neighbours_left_behind": 4, "other_atoms_that_moved_over_1_Å": ["C 1.7"], "band": [[0.0, 0.0], [0.2, 0.21], [0.4, 0.5], [0.7, 0.49], [1.1, 0.55], [1.3, 0.51], [1.6, 0.48], [1.9, 0.37], [2.0, 0.34]], "other_bands'_tops_eV": ["0.71", "0.71", "1.06 (unfinished)", "1.07 (unfinished)", "1.47 (unfinished)"], "moved_with_spin": false, "rise_in_the_cell's_pressure_from_start_to_top_GPa": 0.3}, "notes_on_the_results": {"doubts": ["The host settled by 0.4 eV around this guest, so its cell is no longer quite the one that other guests met."]}}, {"cell": 2, "solution_energy_eV": {"r²SCAN": -0.11, "PBEsol": -0.14, "RPBE": -0.04}, "barrier_eV": {"r²SCAN": 1.08, "PBEsol": 1.13, "RPBE": 1.02}, "top_over_the_element_eV": {"r²SCAN": 0.97, "PBEsol": 0.98, "RPBE": 0.98}, "end_over_start_eV": {"r²SCAN": 0.28, "PBEsol": 0.37, "RPBE": 0.31}, "log10_of_the_hop's_rate_per_s": {"100 °C": {"r²SCAN": -1.7, "PBEsol": -2.3, "RPBE": -0.9, "spread": 1.4}, "400 °C": {"r²SCAN": 5.0, "PBEsol": 4.7, "RPBE": 5.5, "spread": 0.8}}, "in_r²SCAN": {"start's_distance_from_the_void_Å": 0.2, "at_the_start": {"neighbours": {"Al": {"count": 4, "shortest_Å": 2.33, "mean_Å": 2.38}, "Ti": {"count": 3, "shortest_Å": 2.55, "mean_Å": 2.61}}, "charge_e": null, "moment_μB": 0.0, "atoms_near": "Al -2.01 1.11 -0.39; Al 0.24 -1.96 -1.31; Al 0.12 -1.81 1.57; Al -0.81 0.65 2.17; Ti 1.72 0.29 -1.87; Ti 1.93 0.44 1.68; Ti 0.53 2.58 0.49; Al -2.18 -1.57 -0.21; C 2.26 1.51 -0.18; Al 2.52 -1.83 0.07; Al -0.48 2.44 -2.10; Al -1.72 0.28 -3.05"}, "host_atoms_displaced_over_1_Å_at_the_start": {}, "rise_in_the_cell's_pressure_on_insertion_GPa": 0.27, "estimated_change_at_a_relaxed_volume_eV": {"solution_energy": 0.0, "barrier": -0.01}, "at_the_top": {"neighbours": {"Al": {"count": 4, "shortest_Å": 2.25, "mean_Å": 2.38}, "Ti": {"count": 1, "shortest_Å": 2.42, "mean_Å": 2.42}}, "charge_e": null, "moment_μB": 0.0, "atoms_near": "Al -1.53 1.41 0.87; Al 0.87 -2.09 -0.16; Al -1.73 -1.41 0.94; Ti 2.24 0.53 -0.76; Al -1.41 0.71 -2.04; Al 0.01 2.63 -0.97; Al 0.63 -1.38 2.50; Al -1.33 -2.42 -1.52; Ti 1.02 2.80 1.58; C 2.76 1.75 0.93; Al -0.31 0.92 3.29; Ti 0.89 -1.49 -3.02; C 1.81 2.40 -1.93"}, "moving_most_across_the_top": "the guest", "at_the_end": {"neighbours": {"Al": {"count": 4, "shortest_Å": 2.22, "mean_Å": 2.38}, "Ti": {"count": 4, "shortest_Å": 2.55, "mean_Å": 2.82}}, "charge_e": null, "moment_μB": 0.0}, "jump_Å": 2.76, "neighbours_left_behind": 5, "other_atoms_that_moved_over_1_Å": [], "band": [[0.0, 0.0], [0.5, 0.5], [1.2, 1.06], [1.7, 0.86], [2.2, 0.51], [2.5, 0.35], [2.8, 0.25]], "other_bands'_tops_eV": ["1.07", "1.07", "1.09", "1.38"], "moved_with_spin": false, "rise_in_the_cell's_pressure_from_start_to_top_GPa": 0.39}}, {"cell": 2, "solution_energy_eV": {"r²SCAN": -0.31, "PBEsol": -0.36, "RPBE": -0.27}, "barrier_eV": {"r²SCAN": 1.67, "PBEsol": 1.75, "RPBE": 1.58}, "top_over_the_element_eV": {"r²SCAN": 1.37, "PBEsol": 1.38, "RPBE": 1.31}, "end_over_start_eV": {"r²SCAN": 1.32, "PBEsol": 1.31, "RPBE": 1.29}, "log10_of_the_hop's_rate_per_s": {"100 °C": {"r²SCAN": -9.7, "PBEsol": -10.7, "RPBE": -8.4, "spread": 2.3}, "400 °C": {"r²SCAN": 0.6, "PBEsol": 0.1, "RPBE": 1.3, "spread": 1.2}}, "in_r²SCAN": {"start's_distance_from_the_void_Å": 0.5, "at_the_start": {"neighbours": {"Al": {"count": 2, "shortest_Å": 2.31, "mean_Å": 2.38}, "C": {"count": 1, "shortest_Å": 1.82, "mean_Å": 1.82}, "Ti": {"count": 5, "shortest_Å": 2.36, "mean_Å": 2.59}}, "charge_e": null, "moment_μB": 0.0, "atoms_near": "C 0.24 -1.78 0.33; Al 0.37 1.99 1.12; Ti 0.63 -1.15 -1.96; Al 0.41 1.72 -1.70; Ti 0.10 -0.92 2.30; Ti -1.91 -1.86 0.25; Ti -2.15 1.03 1.26; Al 2.55 0.57 -0.69; Ti -1.95 0.53 -1.81; C 0.67 -2.77 -0.63; C -1.43 -1.71 -2.18; C -2.11 -0.91 2.17; Ti 2.36 -2.03 0.78; C -3.23 0.13 -0.32; Al 2.51 0.65 2.25"}, "host_atoms_displaced_over_1_Å_at_the_start": {}, "rise_in_the_cell's_pressure_on_insertion_GPa": 0.43, "estimated_change_at_a_relaxed_volume_eV": {"solution_energy": -0.01, "barrier": -0.01}, "at_the_top": {"neighbours": {"Al": {"count": 3, "shortest_Å": 2.37, "mean_Å": 2.49}, "Ti": {"count": 3, "shortest_Å": 2.72, "mean_Å": 2.75}}, "charge_e": null, "moment_μB": 0.0, "atoms_near": "Al 1.71 0.96 -1.32; Al 0.26 0.11 2.50; Al -1.78 1.19 -1.47; Al -1.91 1.31 1.26; Ti 2.48 -0.84 0.74; Ti -1.63 -1.56 -1.57; Ti 0.13 -2.56 1.06; Al -0.14 2.81 -0.32; Al 1.92 1.75 1.17; Al 1.56 -2.14 -1.50; C -1.98 -2.45 0.65; Al 0.57 -0.35 -3.35; C 2.21 0.31 2.63; C -0.09 -1.78 2.96; Ti -2.13 -1.42 2.44"}, "moving_most_across_the_top": "Al, 4.7 Å from the guest", "at_the_end": {"neighbours": {"Ti": {"count": 3, "shortest_Å": 2.62, "mean_Å": 2.78}}, "charge_e": null, "moment_μB": 0.0}, "jump_Å": 2.67, "neighbours_left_behind": 7, "other_atoms_that_moved_over_1_Å": ["Al 3.0", "Al 2.3"], "band": [[0.0, 0.0], [0.5, 0.26], [0.9, 0.65], [1.4, 1.22], [1.9, 1.48], [2.1, 1.56], [2.3, 1.65], [2.4, 1.61], [2.5, 1.51], [2.6, 1.45], [2.7, 1.39]], "other_bands'_tops_eV": ["2.16", "2.16", "2.39 (unfinished)", "2.41 (unfinished)", "2.59 (unfinished)"], "moved_with_spin": false, "rise_in_the_cell's_pressure_from_start_to_top_GPa": 0.34}}, {"cell": 3, "doubts": ["Some of these results are doubtful; see the notes after them."], "solution_energy_eV": {"r²SCAN": 0.23, "PBEsol": 0.11, "RPBE": 0.23}, "barrier_eV": {"r²SCAN": 0.59, "PBEsol": 0.44, "RPBE": 0.53}, "top_over_the_element_eV": {"r²SCAN": 0.82, "PBEsol": 0.56, "RPBE": 0.76}, "end_over_start_eV": {"r²SCAN": 0.61, "PBEsol": 0.43}, "log10_of_the_hop's_rate_per_s": {"100 °C": {"r²SCAN": 4.9, "PBEsol": 6.9, "RPBE": 5.7, "spread": 2.0}, "400 °C": {"r²SCAN": 8.7, "PBEsol": 9.8, "RPBE": 9.2, "spread": 1.1}}, "in_r²SCAN": {"start's_distance_from_the_void_Å": 1.7, "at_the_start": {"neighbours": {"Al": {"count": 4, "shortest_Å": 2.39, "mean_Å": 2.42}, "C": {"count": 1, "shortest_Å": 1.75, "mean_Å": 1.75}, "Ti": {"count": 1, "shortest_Å": 2.56, "mean_Å": 2.56}}, "charge_e": null, "moment_μB": 0.0, "atoms_near": "C 0.04 1.56 0.79; Al 0.44 -2.35 0.02; Al 2.18 0.94 0.47; Al -1.52 0.22 -1.87; Al -0.53 -0.85 2.25; Ti -2.05 1.14 1.04; Al -2.24 -1.44 0.14; Al 2.02 -0.84 -1.67; C 1.01 2.60 1.00; C 0.92 0.34 -2.90; C -3.19 0.14 -0.66; Ti -0.62 3.34 -0.37; C -1.52 0.77 3.09"}, "host_atoms_displaced_over_1_Å_at_the_start": {}, "rise_in_the_cell's_pressure_on_insertion_GPa": -0.1, "estimated_change_at_a_relaxed_volume_eV": {"solution_energy": 0.0, "barrier": 0.0}, "at_the_top": {"neighbours": {"Al": {"count": 2, "shortest_Å": 2.37, "mean_Å": 2.43}, "C": {"count": 3, "shortest_Å": 1.86, "mean_Å": 1.9}, "Ti": {"count": 3, "shortest_Å": 2.62, "mean_Å": 2.67}}, "charge_e": null, "moment_μB": 0.0, "atoms_near": "C 0.26 -0.77 -1.67; C -0.79 0.40 1.64; C 0.50 1.02 1.61; Al 1.98 -0.43 1.23; Al -2.11 -0.90 -0.99; Ti 1.85 0.79 -1.67; Ti -1.23 2.25 0.59; Al 1.54 -2.06 -0.72; Ti -0.94 1.03 -2.40; C 0.33 2.52 -1.31; Ti 1.82 2.51 0.55; C 0.54 -0.29 -3.11; C 3.08 0.79 -0.01; Ti -2.75 0.14 2.03; Al -0.10 -3.41 1.05"}, "moving_most_across_the_top": "the guest", "at_the_end": {"neighbours": {"Al": {"count": 1, "shortest_Å": 2.59, "mean_Å": 2.59}, "C": {"count": 4, "shortest_Å": 1.89, "mean_Å": 1.94}, "Ti": {"count": 4, "shortest_Å": 2.39, "mean_Å": 2.5}}, "charge_e": null, "moment_μB": 0.0}, "jump_Å": 2.16, "neighbours_left_behind": 4, "other_atoms_that_moved_over_1_Å": [], "band": [[0.0, 0.0], [0.2, 0.07], [0.8, 0.24], [1.3, 0.26], [1.5, 0.25], [1.6, 0.28], [1.4, 0.52], [1.6, 0.62], [1.8, 0.6], [2.2]], "other_bands'_tops_eV": ["0.62", "0.86 (unfinished)", "1.26 (unfinished)", "1.31 (unfinished)"], "moved_with_spin": false, "rise_in_the_cell's_pressure_from_start_to_top_GPa": 0.36}, "notes_on_the_results": {"doubts": ["The end lies under 0.05 eV below the top, on the band or in the single points, so the guest may fall straight back."]}}, {"cell": 3, "solution_energy_eV": {"r²SCAN": -0.11, "PBEsol": -0.22, "RPBE": -0.14}, "barrier_eV": {"r²SCAN": 1.52, "PBEsol": 1.46, "RPBE": 1.4}, "top_over_the_element_eV": {"r²SCAN": 1.4, "PBEsol": 1.24, "RPBE": 1.26}, "end_over_start_eV": {"r²SCAN": 1.45, "PBEsol": 1.39, "RPBE": 1.34}, "log10_of_the_hop's_rate_per_s": {"100 °C": {"r²SCAN": -7.6, "PBEsol": -6.9, "RPBE": -6.1, "spread": 1.5}, "400 °C": {"r²SCAN": 1.8, "PBEsol": 2.2, "RPBE": 2.6, "spread": 0.8}}, "in_r²SCAN": {"start's_distance_from_the_void_Å": 0.7, "at_the_start": {"neighbours": {"Al": {"count": 3, "shortest_Å": 2.52, "mean_Å": 2.55}, "C": {"count": 2, "shortest_Å": 1.73, "mean_Å": 1.76}, "Ti": {"count": 4, "shortest_Å": 2.36, "mean_Å": 2.49}}, "charge_e": null, "moment_μB": 0.0, "atoms_near": "C -1.07 0.19 -1.35; C -0.19 0.14 1.77; Ti 0.62 2.03 1.04; Ti -0.47 -2.04 1.26; Al -2.21 -1.11 -0.50; Ti 0.15 -1.48 -2.04; Al 1.76 -0.39 1.81; Al 2.38 -0.09 -0.96; Ti 0.33 1.44 -2.16; Al -1.93 1.77 -0.40; C -1.12 -0.44 2.77; Al 1.95 -2.56 -0.20; C 1.51 -0.09 -2.88; C -1.33 -3.11 -0.65"}, "host_atoms_displaced_over_1_Å_at_the_start": {}, "rise_in_the_cell's_pressure_on_insertion_GPa": 0.77, "estimated_change_at_a_relaxed_volume_eV": {"solution_energy": -0.02, "barrier": -0.02}, "at_the_top": {"neighbours": {"Al": {"count": 2, "shortest_Å": 2.18, "mean_Å": 2.33}, "C": {"count": 2, "shortest_Å": 1.71, "mean_Å": 1.8}, "Ti": {"count": 3, "shortest_Å": 2.36, "mean_Å": 2.57}}, "charge_e": null, "moment_μB": 0.0, "atoms_near": "C 1.35 -1.03 0.22; C 0.28 -1.48 1.14; Al -1.74 0.33 1.27; C 0.00 1.36 1.79; Ti 1.99 0.86 -0.93; Al -0.47 0.83 -2.30; Ti -0.58 2.54 0.07; Ti 1.90 0.08 1.98; Al -1.53 -2.30 0.64; C 0.44 -1.38 2.68; Al -0.79 -1.97 -2.26; C 0.56 -0.77 -2.98; Ti 0.94 -2.98 -0.59; C 1.38 2.93 -0.58; Al 1.67 2.58 1.47; C 3.15 1.25 0.71; Ti -3.15 1.19 -0.93; Al 3.24 -1.31 0.05"}, "moving_most_across_the_top": "the guest", "at_the_end": {"neighbours": {"Al": {"count": 2, "shortest_Å": 2.15, "mean_Å": 2.36}, "C": {"count": 3, "shortest_Å": 1.72, "mean_Å": 1.83}, "Ti": {"count": 3, "shortest_Å": 2.29, "mean_Å": 2.42}}, "charge_e": null, "moment_μB": 0.0}, "jump_Å": 2.7, "neighbours_left_behind": 7, "other_atoms_that_moved_over_1_Å": [], "band": [[0.0, 0.0], [0.5, 0.49], [1.2, 0.99], [1.7, 0.97], [2.1, 1.11], [2.5, 1.47], [2.7, 1.42]], "other_bands'_tops_eV": ["1.84", "1.66 (to no well)", "1.81 (unfinished)", "1.86 (unfinished)", "2.34 (unfinished)"], "moved_with_spin": false, "rise_in_the_cell's_pressure_from_start_to_top_GPa": 0.31}}], "run_times": ["a search for paths on the learned potential PET-MAD-S 1.6 (111 atoms): 2,935 s on 16 vCPUs (AMD EPYC).", "r²SCAN relaxations and elastic bands in our DFT code, for a guest in a void, 15 runs (111 atoms): 29 to 75 s each on one H100.", "searches for saddles and their ends with a learned potential, and not DFT, 7 runs (111 atoms): 89 to 222 s each on one shared H100.", "a search for paths on the learned potential PET-MAD-S 1.6, 2 runs (111 atoms): 1,411 to 2,132 s each on 4 vCPUs (AMD EPYC).", "searches for lower electronic states, and single points in r²SCAN, PBEsol and RPBE, in our DFT code, 8 runs (110 to 111 atoms): 26 to 95 s each on one H100.", "r²SCAN relaxation of an element's crystal in our DFT code (2 atoms): 7 s on 8 vCPUs (AMD EPYC).", "PBEsol relaxation of an element's crystal in our DFT code (2 atoms): 6 s on 8 vCPUs (AMD EPYC).", "RPBE relaxation of an element's crystal in our DFT code (2 atoms): 6 s on 8 vCPUs (AMD EPYC).", "searches for lower electronic states, and single points in r²SCAN, PBEsol and RPBE, in our DFT code, 3 runs (110 atoms): 23 to 27 s each on one H200."]}